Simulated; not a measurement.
{"title": "First ligand exchange, on α-cristobalite SiO₂(101) with 4.9 single silanols per nm²: SiH₂(NHtBu)₂ binds at O–H and loses NHtBu as tBuNH₂", "sort": "first ligand exchange", "process": "Steps of this sort occur in a precursor's half-cycle of atomic layer deposition. These molecules and this surface are one of many combinations that were calculated for comparison, and need not be a working process.", "equation": "O–H* + SiH₂(NHtBu)₂ → O–SiH₂(NHtBu)* + tBuNH₂", "notation": "A star marks what is bound to the surface. NHtBu is tert-butylamido.", "surface": "α-cristobalite SiO₂(101) with 4.9 single silanols per nm²", "molecules": ["SiH₂(NHtBu)₂, bis(tert-butylamino)silane (BTBAS)", "tBuNH₂, tert-butylamine"], "series": [{"series": "on several surfaces: SiH₂(NHtBu)₂ binds at X–H and loses NHtBu as tBuNH₂", "what_changes": "the surface", "here": "α-cristobalite SiO₂(101) with 4.9 single silanols per nm²"}, {"series": "on α-cristobalite SiO₂(101) with 4.9 single silanols per nm²: SiH₂L₂ binds at O–H and loses L as HL", "what_changes": "the ligand L", "here": "NHtBu"}, {"series": "on α-cristobalite SiO₂(101) with 4.9 single silanols per nm²: SiH₂(NHtBu)₂ binds at O–H and loses L as HL", "what_changes": "which ligand L reacts", "here": "NHtBu"}], "method": {"slab": "The slab was cut from the bulk crystal, with two sheets of tetrahedra. Its lowest layers are held at the bulk's places, and their cut bonds are capped with H. Its top was annealed with the learned potential PET-MAD-S 1.6, and r²SCAN+rVV10 then chose among several forms. The cell has r²SCAN+rVV10's own lattice constants. For this record DFT relaxed all but the 40 held atoms of the slab's 112 (Si₃₂H₁₆O₆₄), in a periodic cell of 12.86 by 12.86 Å at 99° (1.63 nm²) that is 27.5 Å high.", "dft": "Plane-wave PAW DFT in our DFT code, with a cutoff of 540 eV (around which the plane waves fade out), the Γ point alone, Gaussian smearing of 0.01 eV and a dipole correction. Each gas is one molecule in a box, at the same cutoff. Structures were converged on r²SCAN+rVV10's own forces, to 0.03 eV/Å unless a doubt says otherwise, by our optimiser, in which a learned potential only chooses the next point. Each energy is then a single point with a search for lower electronic states, magnetic ones included. The values in HSE06-D3(BJ), rev-vdW-DF2, RPBE and ωB97M-V are such single points on r²SCAN+rVV10's structures, and not those methods' own minima or saddles. RPBE has no dispersion term, so can put a state that dispersion binds, as it does a large adsorbed molecule, far too high.", "search": "Paths were searched with the potential PET-MAD (PET-MAD-S 1.6, learned from r²SCAN without spin), with D3(BJ) added. From 8 choices of reacting atoms it relaxed 224 poses with the bonds half made, tried to climb from 32 of them to saddles, and drove the bonds from 20 other starts, and found 32 paths, repeats included. The choices were of these sorts: at an OH bonded to one Si, with that group's own hydrogen; at an OH bonded to one Si, whose proton is passed on by an OH bonded to one Si. A second learned potential made 177 further searches for saddles and relaxed 200 poses of the adsorbed gas. The path that is given began as the second potential's proposal. 9 of the lowest paths were then tried in DFT. The record gives one that runs downhill from the gas if there is one, and otherwise the lowest, preferring those without side reactions. Each saddle has a negative curvature in DFT, and was followed down on both sides. A lower path, or another reaction altogether, may exist. Any barrier between the gas and the path's start wasn't searched for in DFT.", "clusters": "A value “on a cluster” is the slab's in ωB97M-V, plus the named method's less ωB97M-V's on C8H26N2OSi2, which is cut from each structure around the reacting atoms, with H on its 3 cut bonds. A gas is its own cluster. Those runs are our DFT code's, all-electron and scalar-relativistic, with the functionals in x2c-TZVPPall with added diffuse functions, and with no counterpoise correction. CCSD(T) is on restricted Hartree–Fock orbitals, with a frozen core and frozen natural orbitals, in x2c-TZVPPall, and MP2 adds the step to x2c-QZVPPall with diffuse functions, without extrapolating. Whatever the cluster leaves out, such as most of a molecule's binding by dispersion, stays the hybrid's. As a test of the cut, the change from r²SCAN+rVV10 to ωB97M-V in the barrier differs by 0.02 eV between cluster and slab, or 4% of that value.", "zero_point_terms": "They are harmonic, from the vibrations of 11 atoms at and around the reacting bonds, with all the others held. Each is for r²SCAN+rVV10's own states, and needn't suit a method whose value is between others. None is given for a value whose free molecule isn't wholly among those atoms.", "warnings": "The optimiser's points go through the program's interface for dynamics, which can warn of a trajectory's energy whenever the search jumps to an unrelated structure. A real change of electronic state at a given structure shows against its single point, and is then listed as a doubt."}, "known_errors": ["This sort of step missed our check against measurements. Against 4 measured apparent activation energies, of silanes with silica's OH and of water with Al–CH₃, with zero-point terms added, r²SCAN+rVV10 was off by 0.27 eV on average (31% of their mean size), and too low in 2. On the same structures the error was 0.26 eV (30%) in HSE06-D3(BJ), 0.28 eV (33%) in rev-vdW-DF2, 0.48 eV (56%) in RPBE. Of 5 differences over 0.3 eV between those cases, r²SCAN+rVV10 had the right sign in 3, and was off by 0.45 eV (55%) on average. One reference was measured in supercritical CO₂, and one is our slope through two measured rates. No barrier of a metal precursor, or on a nitride, was checked. As a rough test of energies, one molecule's ligand exchanges in r²SCAN+rVV10 released this share of a whole cycle's measured heat, which includes the film's condensation: 72% for Al₂O₃.", "In 97 random steps of this kind, searched with one potential, a second search with twice the tries found a path more than 0.1 eV lower, or one with no barrier, in 16, where barriers averaged 0.9 eV. Three slower ones hadn't ended, and neither search can find a mechanism that wasn't among its routes.", "On our structures, mostly of non-metals, VASP's single points repeated 133 of r²SCAN+rVV10's barriers to 0.008 eV on average (1% of their mean size), and 159 reaction energies to 0.012 eV (1%). A finer k-mesh moved such values by under 0.01 eV on average (under 1%), and by 0.17 eV at most.", "Energies are electronic ones, extrapolated to no smearing, with no zero-point, thermal or entropy terms and no spin–orbit coupling. They hold for this slab and coverage, and the slab's size wasn't varied for this case."], "reacting_bonds": {"site_and_mechanism": "at an OH bonded to one Si, with that group's own hydrogen", "bonds_to_form": ["H102–N135", "Si113–O98"], "bonds_to_break": ["O98–H102"], "bonds_free_to_break_or_stay": ["Si113–N135"]}, "outcome": "Two saddles were found on the path. The path's largest rise is from the path's end to the products apart.", "values": [{"quantity": "barrier", "definition": "The energy of saddle 1 less that of the path's start. It's the path's largest rise from a minimum to a later saddle.", "eV": {"r²SCAN+rVV10": 0.38, "CCSD(T) on a cluster": 0.41, "HSE06-D3(BJ)": 0.39, "rev-vdW-DF2": 0.33, "RPBE": 0.49, "ωB97M-V": 0.39}, "agreement": "The slab's 4 methods with dispersion span 0.06 eV, or 16% of r²SCAN+rVV10's value.", "zero_point_term_to_add_eV": {"r²SCAN+rVV10": 0.02}}, {"quantity": "saddle's energy from the gas", "definition": "The energy of saddle 1 less that of the reactants apart. It's negative where the saddle lies below the gas's level.", "eV": {"r²SCAN+rVV10": -0.78, "CCSD(T) on a cluster": -0.72, "HSE06-D3(BJ)": -0.82, "rev-vdW-DF2": -0.76, "RPBE": 0.51, "ωB97M-V": -0.73}, "agreement": "The slab's 4 methods with dispersion agree on the sign, and span 0.09 eV, or 12% of r²SCAN+rVV10's value. RPBE, without dispersion, has the opposite sign to r²SCAN+rVV10."}, {"quantity": "reverse barrier", "definition": "The energy of saddle 1 less that of the path's end. It's the largest such rise on the way back from the path's end.", "eV": {"r²SCAN+rVV10": 0.92, "CCSD(T) on a cluster": 1.01, "HSE06-D3(BJ)": 0.95, "rev-vdW-DF2": 0.82, "RPBE": 1.04, "ωB97M-V": 0.96}, "agreement": "The slab's 4 methods with dispersion span 0.14 eV, or 15% of r²SCAN+rVV10's value.", "zero_point_term_to_add_eV": {"r²SCAN+rVV10": -0.03}}, {"quantity": "largest rise", "definition": "Each method's own largest rise from one state to a later one, between the reactants and the products, among the states that it calculated. In r²SCAN+rVV10 it's from the path's end to the products apart.", "eV": {"r²SCAN+rVV10": 0.49, "CCSD(T) on a cluster": 0.52, "HSE06-D3(BJ)": 0.52, "rev-vdW-DF2": 0.44, "RPBE": 0.51, "ωB97M-V": 0.52}, "agreement": "The slab's 4 methods with dispersion span 0.08 eV, or 16% of r²SCAN+rVV10's value."}, {"quantity": "adsorption energy", "definition": "The energy of the path's start less that of the reactants apart. It's negative where the gas binds, before it reacts. Only places near the reacting sites were searched.", "eV": {"r²SCAN+rVV10": -1.15, "CCSD(T) on a cluster": -1.13, "HSE06-D3(BJ)": -1.2, "rev-vdW-DF2": -1.09, "RPBE": 0.02, "ωB97M-V": -1.12}, "agreement": "The slab's 4 methods with dispersion agree on the sign, and span 0.11 eV, or 10% of r²SCAN+rVV10's value."}, {"quantity": "reaction energy", "definition": "The energy of the products apart less that of the reactants apart. It's negative where the step releases energy. The surface after was relaxed from this path's end, and may not be in its lowest form.", "eV": {"r²SCAN+rVV10": -1.21, "CCSD(T) on a cluster": -1.21, "HSE06-D3(BJ)": -1.25, "rev-vdW-DF2": -1.14, "RPBE": -0.77, "ωB97M-V": -1.16}, "agreement": "The slab's 4 methods with dispersion agree on the sign, and span 0.11 eV, or 9% of r²SCAN+rVV10's value. RPBE, without dispersion, has the same sign as r²SCAN+rVV10."}, {"quantity": "reaction energy before anything leaves", "definition": "The energy of the path's end less that of the reactants apart.", "eV": {"r²SCAN+rVV10": -1.7, "CCSD(T) on a cluster": -1.73, "HSE06-D3(BJ)": -1.77, "rev-vdW-DF2": -1.58, "RPBE": -0.53, "ωB97M-V": -1.68}, "agreement": "The slab's 4 methods with dispersion agree on the sign, and span 0.19 eV, or 11% of r²SCAN+rVV10's value. RPBE, without dispersion, has the same sign as r²SCAN+rVV10."}, {"quantity": "desorption energy of what leaves", "definition": "The energy of the products apart less that of the path's end. It includes the surface's relaxation afterwards, and no barrier to it was searched for.", "eV": {"r²SCAN+rVV10": 0.49, "CCSD(T) on a cluster": 0.52, "HSE06-D3(BJ)": 0.52, "rev-vdW-DF2": 0.44, "RPBE": -0.24, "ωB97M-V": 0.52}, "agreement": "The slab's 4 methods with dispersion agree on the sign, and span 0.08 eV, or 16% of r²SCAN+rVV10's value. RPBE, without dispersion, has the opposite sign to r²SCAN+rVV10."}], "rate_constants": {"about": "log₁₀ of rates in s⁻¹ over one saddle at one site, by harmonic transition-state theory. Each takes its method's energies, and r²SCAN+rVV10's quantum vibrations of the atoms that the zero-point terms cover, with those under 50 cm⁻¹ raised to that. The spread is that of the methods with dispersion. It isn't the whole error, since tunnelling, other paths, anharmonic motion and the other atoms' entropy are left out. None is given where a barrier is too low for the theory, or from a molecule that the method binds by under 3kT. They haven't been checked against measurements, and aren't rates of growth or etching.", "tables": [{"of": "From the path's start over saddle 1. The molecule can desorb instead, so this doesn't rank gases by how readily they react. Another stretch of the step rises by more than this barrier, so the whole step can be slower.", "rates": [{"celsius": 100, "log10_per_second": {"r²SCAN+rVV10": 7.0, "CCSD(T) on a cluster": 6.5, "HSE06-D3(BJ)": 6.9, "rev-vdW-DF2": 7.7, "RPBE": null, "ωB97M-V": 6.9}, "spread_in_decades": 1.2}, {"celsius": 200, "log10_per_second": {"r²SCAN+rVV10": 8.2, "CCSD(T) on a cluster": 7.8, "HSE06-D3(BJ)": 8.1, "rev-vdW-DF2": 8.7, "RPBE": null, "ωB97M-V": 8.0}, "spread_in_decades": 0.9}, {"celsius": 300, "log10_per_second": {"r²SCAN+rVV10": 8.9, "CCSD(T) on a cluster": 8.6, "HSE06-D3(BJ)": 8.8, "rev-vdW-DF2": 9.3, "RPBE": null, "ωB97M-V": 8.8}, "spread_in_decades": 0.7}, {"celsius": 400, "log10_per_second": {"r²SCAN+rVV10": 9.4, "CCSD(T) on a cluster": 9.1, "HSE06-D3(BJ)": 9.3, "rev-vdW-DF2": 9.8, "RPBE": null, "ωB97M-V": 9.3}, "spread_in_decades": 0.7}]}, {"of": "Backwards from the path's end over saddle 1. The molecule can desorb instead, so this doesn't rank gases by how readily they react.", "rates": [{"celsius": 100, "log10_per_second": {"r²SCAN+rVV10": 0.1, "CCSD(T) on a cluster": -1.1, "HSE06-D3(BJ)": -0.3, "rev-vdW-DF2": 1.6, "RPBE": null, "ωB97M-V": -0.3}, "spread_in_decades": 2.7}, {"celsius": 200, "log10_per_second": {"r²SCAN+rVV10": 2.6, "CCSD(T) on a cluster": 1.7, "HSE06-D3(BJ)": 2.3, "rev-vdW-DF2": 3.8, "RPBE": null, "ωB97M-V": 2.3}, "spread_in_decades": 2.1}, {"celsius": 300, "log10_per_second": {"r²SCAN+rVV10": 4.3, "CCSD(T) on a cluster": 3.5, "HSE06-D3(BJ)": 4.0, "rev-vdW-DF2": 5.2, "RPBE": null, "ωB97M-V": 4.0}, "spread_in_decades": 1.7}, {"celsius": 400, "log10_per_second": {"r²SCAN+rVV10": 5.4, "CCSD(T) on a cluster": 4.8, "HSE06-D3(BJ)": 5.2, "rev-vdW-DF2": 6.2, "RPBE": null, "ωB97M-V": 5.2}, "spread_in_decades": 1.4}]}]}, "notes": ["Where two minima follow each other on the path, the saddle between them wasn't located. They can differ in conformation or in bonding.", "A separate search over sites and conformers found no product of this equation alone that lies more than 0.05 eV below this path's."], "states": {"about": "All of these are r²SCAN+rVV10's, unless a key names another method. An atom's number is its place in the cell, and a bonded neighbour is any atom within about 1.3 times the sum of the covalent radii, which at a saddle can be a mere contact. Energies count from the surface before the step, with any arriving gas far away. An imaginary wavenumber is from DFT's curvature along a direction that the optimiser's model gave, so its size is a lower limit. Stiff vibrations are the harmonic ones above 1300 cm⁻¹, of the atoms around the reacting bonds alone. A slab's gap and edges are those of the whole thin slab at its k-points, surface states and underside included, so they aren't the material's own. Where a molecule has no bound empty level, its LUMO is a state of its box. The dipole is the whole cell's, and is positive where its positive end is on top.", "in_order": [{"state": "the surface before the step", "is": "a minimum", "lengths_Å": {"O98–H102": 0.97}, "stiff_vibrations_per_cm": [3731], "bonded_neighbours_Å": {"O98": "H102 0.97, Si74 1.63", "H102": "O98 0.97"}, "bader_charges_e": {"O98": -1.46, "H102": 0.62}, "gap_eV": {"r²SCAN+rVV10": 6.72, "HSE06-D3(BJ)": 7.77}, "band_edges_from_the_vacuum_eV": {"r²SCAN+rVV10": {"highest_filled": -8.31, "lowest_empty": -1.59}, "HSE06-D3(BJ)": {"highest_filled": -9.17, "lowest_empty": -1.4}}, "dipole_e_Å": -0.08}, {"state": "the arriving gas", "is": "a molecule of SiC₈H₂₂N₂", "lengths_Å": {"Si113–N135": 1.72}, "stiff_vibrations_per_cm": [1348, 1386, 2182, 2209, 3547, 3566], "bonded_neighbours_Å": {"Si113": "H114 1.48, H115 1.49, N120 1.71, N135 1.72", "N135": "H145 1.01, C132 1.47, Si113 1.72"}, "bader_charges_e": {"Si113": 3.03, "N135": -1.55}, "homo_lumo_gap_eV": {"r²SCAN+rVV10": 5.14, "HSE06-D3(BJ)": 5.53}}, {"state": "the path's start", "is": "a minimum", "energy_eV": -1.15, "lengths_Å": {"H102–N135": 1.7, "Si113–O98": 3.12, "O98–H102": 1.0, "Si113–N135": 1.75}, "stiff_vibrations_per_cm": [1350, 1367, 2199, 2229, 2978, 3456, 3488], "bonded_neighbours_Å": {"O98": "H102 1.00, Si74 1.60", "H102": "O98 1.00", "Si113": "H115 1.48, H114 1.49, N120 1.74, N135 1.75", "N135": "H145 1.02, C132 1.50, Si113 1.75"}, "bader_charges_e": {"O98": -1.52, "H102": 0.63, "Si113": 3.01, "N135": -1.51, "sum over the atoms from the gas": 0.15}, "gap_eV": {"r²SCAN+rVV10": 5.14, "HSE06-D3(BJ)": 5.94}, "dipole_e_Å": 0.51}, {"state": "saddle 1", "is": "a saddle", "energy_eV": -0.78, "lengths_Å": {"H102–N135": 1.07, "Si113–O98": 2.51, "O98–H102": 1.57, "Si113–N135": 1.86}, "angles_deg": {"O98–H102–N135": 139, "Si113–N135–H102": 93, "H102–O98–Si113": 60, "N135–Si113–O98": 67}, "imaginary_wavenumber_per_cm": 97, "stiff_vibrations_per_cm": [1302, 1316, 1608, 2211, 2302, 2613, 3449, 3489], "bonded_neighbours_Å": {"O98": "Si74 1.58", "H102": "N135 1.07", "Si113": "H115 1.47, H114 1.49, N120 1.72, N135 1.86", "N135": "H145 1.02, H102 1.07, C132 1.52, Si113 1.86"}, "bader_charges_e": {"O98": -1.58, "H102": 0.53, "Si113": 2.99, "N135": -1.39}, "gap_eV": {"r²SCAN+rVV10": 5.68, "HSE06-D3(BJ)": 6.32}, "dipole_e_Å": 0.97}, {"state": "intermediate 1", "is": "a minimum", "energy_eV": -1.36, "lengths_Å": {"H102–N135": 1.02, "Si113–O98": 1.75, "O98–H102": 2.28, "Si113–N135": 1.99}, "stiff_vibrations_per_cm": [1372, 1618, 1985, 2128, 3405, 3480, 3508], "bonded_neighbours_Å": {"O98": "Si74 1.58, Si113 1.75", "H102": "N135 1.02", "Si113": "H115 1.50, H114 1.52, O98 1.75, N120 1.76, N135 1.99", "N135": "H145 1.02, H102 1.02, C132 1.52, Si113 1.99"}, "bader_charges_e": {"O98": -1.69, "H102": 0.41, "Si113": 3.08, "N135": -1.21}, "gap_eV": {"r²SCAN+rVV10": 4.53, "HSE06-D3(BJ)": 5.27}, "dipole_e_Å": 0.43}, {"state": "intermediate 2", "is": "a minimum", "energy_eV": -1.35, "lengths_Å": {"H102–N135": 1.02, "Si113–O98": 1.74, "O98–H102": 2.26, "Si113–N135": 2.0}}, {"state": "saddle 2", "is": "a saddle", "energy_eV": -1.33, "lengths_Å": {"H102–N135": 1.02, "Si113–O98": 1.7, "O98–H102": 2.31, "Si113–N135": 2.11}, "angles_deg": {"O98–H102–N135": 89, "Si113–N135–H102": 107, "H102–O98–Si113": 79, "N135–Si113–O98": 82}, "imaginary_wavenumber_per_cm": 47, "stiff_vibrations_per_cm": [1364, 1625, 2011, 2094, 3432, 3492, 3506], "bonded_neighbours_Å": {"O98": "Si74 1.58, Si113 1.70", "H102": "N135 1.02", "Si113": "H115 1.51, H114 1.51, O98 1.70, N120 1.76, N135 2.11", "N135": "H145 1.02, H102 1.02, C132 1.51, Si113 2.11"}, "bader_charges_e": {"O98": -1.69, "H102": 0.4, "Si113": 3.07, "N135": -1.16}, "gap_eV": {"r²SCAN+rVV10": 4.6, "HSE06-D3(BJ)": 5.35}, "dipole_e_Å": 0.41}, {"state": "the path's end", "is": "a minimum", "energy_eV": -1.7, "lengths_Å": {"H102–N135": 1.02, "Si113–O98": 1.63, "O98–H102": 3.35, "Si113–N135": 3.97}, "stiff_vibrations_per_cm": [1319, 1359, 1653, 2223, 2249, 3432, 3462, 3541], "bonded_neighbours_Å": {"O98": "Si74 1.60, Si113 1.63", "H102": "N135 1.02", "Si113": "H114 1.48, H115 1.48, O98 1.63, N120 1.74", "N135": "H145 1.02, H102 1.02, C132 1.47"}, "bader_charges_e": {"O98": -1.7, "H102": 0.34, "Si113": 3.06, "N135": -1.05}, "gap_eV": {"r²SCAN+rVV10": 4.16, "HSE06-D3(BJ)": 5.11}, "dipole_e_Å": 0.13}, {"state": "the surface after the step", "is": "a minimum", "lengths_Å": {"Si113–O98": 1.62}, "stiff_vibrations_per_cm": [1363, 2211, 2235, 3427], "bonded_neighbours_Å": {"O98": "Si74 1.60, Si113 1.62", "Si113": "H115 1.48, H114 1.48, O98 1.62, N120 1.74"}, "bader_charges_e": {"O98": -1.7, "Si113": 3.06}, "gap_eV": {"r²SCAN+rVV10": 5.28, "HSE06-D3(BJ)": 6.14}, "band_edges_from_the_vacuum_eV": {"r²SCAN+rVV10": {"highest_filled": -6.45, "lowest_empty": -1.17}, "HSE06-D3(BJ)": {"highest_filled": -7.13, "lowest_empty": -0.98}}, "dipole_e_Å": 0.28}, {"state": "the leaving gas", "is": "a molecule of C₄H₁₁N", "lengths_Å": {"H102–N135": 1.02}, "stiff_vibrations_per_cm": [1645, 3461, 3539], "bonded_neighbours_Å": {"H102": "N135 1.02", "N135": "H145 1.02, H102 1.02, C132 1.47"}, "bader_charges_e": {"H102": 0.33, "N135": -1.03}, "homo_lumo_gap_eV": {"r²SCAN+rVV10": 5.49, "HSE06-D3(BJ)": 5.94}}]}, "structures": {"about": "Positions in Å of the reacting groups and the atoms that hold them, with the vacuum along +z. The slab is periodic in its plane, so two bonded atoms may be printed a cell apart. The minima and saddles are r²SCAN+rVV10's.", "the path's start": "Si74 1.19 10.63 12.32; O98 1.35 11.38 13.72; H102 1.41 10.91 14.60; Si113 1.23 12.25 16.71; H114 1.31 12.50 18.18; H115 -0.15 12.59 16.28; C116 2.61 15.16 17.37; C117 3.40 14.09 16.62; C118 4.28 13.28 17.57; C119 4.28 14.77 15.57; N120 2.44 13.20 15.90; H121 3.29 15.84 17.87; H122 1.99 15.73 16.68; H123 1.96 14.71 18.13; H124 4.82 12.52 17.02; H125 5.00 13.93 18.07; H126 3.68 12.80 18.35; H127 4.96 15.47 16.06; H128 3.69 15.32 14.84; H129 4.90 14.03 15.05; H130 2.92 12.67 15.18; C131 1.35 8.15 16.29; C132 0.58 9.44 16.57; C133 0.15 9.48 18.04; C134 -0.65 9.51 15.67; N135 1.50 10.58 16.26; H136 1.71 8.14 15.26; H137 2.21 8.05 16.96; H138 0.71 7.28 16.43; H139 1.02 9.48 18.70; H140 -0.44 10.38 18.25; H141 -0.47 8.61 18.28; H142 -0.37 9.36 14.62; H143 -1.15 10.48 15.74; H144 -1.36 8.73 15.94; H145 2.46 10.30 16.45", "saddle 1": "Si74 1.32 10.65 12.42; O98 1.75 11.12 13.87; H102 1.68 10.17 15.12; Si113 0.79 11.96 16.04; H114 0.35 12.23 17.43; H115 -0.37 12.04 15.15; C116 2.03 14.70 17.56; C117 2.92 13.75 16.76; C118 3.62 12.75 17.68; C119 3.97 14.56 15.99; N120 2.10 13.03 15.74; H121 2.64 15.27 18.26; H122 1.53 15.40 16.90; H123 1.28 14.15 18.13; H124 4.24 12.07 17.09; H125 4.26 13.26 18.40; H126 2.88 12.17 18.24; H127 4.59 15.13 16.69; H128 3.49 15.27 15.31; H129 4.62 13.91 15.42; H130 2.66 12.73 14.95; C131 1.29 7.76 16.27; C132 0.44 9.01 16.43; C133 -0.08 9.14 17.85; C134 -0.71 9.01 15.42; N135 1.35 10.19 16.14; H136 1.70 7.69 15.26; H137 2.11 7.74 16.99; H138 0.67 6.87 16.43; H139 0.74 9.19 18.57; H140 -0.70 10.03 17.98; H141 -0.69 8.27 18.10; H142 -0.34 8.97 14.40; H143 -1.35 9.88 15.52; H144 -1.32 8.13 15.59; H145 2.16 10.12 16.75", "saddle 2": "Si74 1.14 10.61 12.40; O98 1.21 11.23 13.86; H102 2.58 9.71 14.92; Si113 1.00 11.69 15.48; H114 0.68 11.45 16.94; H115 -0.35 12.29 15.18; C116 1.74 14.29 17.48; C117 2.84 13.57 16.70; C118 3.53 12.54 17.60; C119 3.87 14.59 16.21; N120 2.24 12.93 15.51; H121 2.15 14.76 18.37; H122 1.27 15.05 16.86; H123 0.97 13.58 17.80; H124 4.30 12.00 17.03; H125 4.02 13.03 18.45; H126 2.80 11.83 18.00; H127 4.32 15.12 17.05; H128 3.39 15.32 15.55; H129 4.66 14.09 15.65; H130 2.98 12.69 14.85; C131 2.24 7.47 15.95; C132 1.39 8.69 16.28; C133 1.21 8.80 17.80; C134 0.04 8.63 15.58; N135 2.12 9.93 15.80; H136 2.41 7.39 14.87; H137 3.21 7.52 16.44; H138 1.73 6.56 16.27; H139 2.18 8.86 18.30; H140 0.62 9.67 18.07; H141 0.71 7.90 18.16; H142 0.16 8.61 14.50; H143 -0.59 9.49 15.85; H144 -0.49 7.72 15.88; H145 2.85 10.16 16.47", "the path's end": "Si74 1.16 10.59 12.40; O98 1.24 11.12 13.91; H102 1.75 7.98 14.98; Si113 1.00 11.72 15.40; H114 1.08 10.63 16.40; H115 -0.33 12.36 15.46; C116 1.39 13.95 17.61; C117 2.65 13.55 16.84; C118 3.48 12.55 17.65; C119 3.49 14.78 16.52; N120 2.23 12.94 15.54; H121 1.67 14.45 18.54; H122 0.78 14.63 17.02; H123 0.79 13.07 17.87; H124 4.36 12.25 17.09; H125 3.80 12.99 18.59; H126 2.90 11.65 17.87; H127 3.85 15.24 17.44; H128 2.91 15.52 15.97; H129 4.36 14.51 15.92; H130 3.07 12.64 15.03; C131 2.96 5.61 15.49; C132 2.71 6.84 16.38; C133 3.89 7.03 17.32; C134 1.42 6.65 17.17; N135 2.56 8.08 15.59; H136 2.14 5.48 14.78; H137 3.88 5.72 14.92; H138 3.04 4.70 16.09; H139 4.80 7.23 16.75; H140 3.72 7.88 17.98; H141 4.06 6.14 17.92; H142 0.57 6.52 16.50; H143 1.24 7.51 17.81; H144 1.48 5.76 17.80; H145 3.37 8.18 14.99"}, "run_times": ["search for the step's paths with the learned potential PET-MAD and D3(BJ) (145 atoms): 4,160 s on 16 vCPUs (AMD EPYC).", "first guesses at the step's saddles with the learned potential PET-MAD and D3(BJ) (145 atoms): 511 s on 16 vCPUs (AMD EPYC).", "searches for saddles and their ends with a learned potential, and not DFT, 3 runs (145 atoms): 57 to 279 s each on one shared H100.", "turning groups about their bonds, with no energies: 2 s on 4 vCPUs (AMD EPYC).", "relaxations with a learned potential, and not DFT, 2 runs (129 to 145 atoms): 39 to 70 s each on one shared H100.", "checks of the proposed structures with the learned potential PET-MAD and D3(BJ), 2 runs (145 atoms): 131 to 421 s each on 8 vCPUs (AMD EPYC).", "r²SCAN+rVV10 relaxation in our DFT code, with the learned potential PET-MAD choosing the steps, 10 runs (112 to 145 atoms): 40 to 210 s each on 16 vCPUs (AMD EPYC).", "r²SCAN+rVV10 single point in our DFT code, with a search for lower electronic states, 16 runs (112 to 145 atoms): 43 to 105 s each on 16 vCPUs (AMD EPYC).", "r²SCAN+rVV10 relaxation of a molecule in our DFT code, with the learned potential PET-MAD choosing the steps (33 atoms): 33 s on 16 vCPUs (AMD EPYC).", "r²SCAN+rVV10 single point of a molecule in our DFT code, with a search for lower electronic states (33 atoms): 30 s on 16 vCPUs (AMD EPYC).", "r²SCAN+rVV10 search for saddles and their ends in our DFT code, with the learned potential PET-MAD choosing the steps, 2 runs (145 atoms): 1,565 to 1,806 s each on 16 vCPUs (AMD EPYC).", "search for the lowest product with the learned potential PET-MAD and D3(BJ) (145 atoms): 534 s on 16 vCPUs (Intel Xeon).", "r²SCAN+rVV10 relaxation of a molecule in our DFT code, with the learned potential PET-MAD choosing the steps, 2 runs (16 atoms): 36 to 40 s each on 8 vCPUs (AMD EPYC).", "r²SCAN+rVV10 single point of a molecule in our DFT code, with a search for lower electronic states, 2 runs (16 atoms): 39 to 41 s each on 8 vCPUs (AMD EPYC).", "rev-vdW-DF2 single point of a molecule in our DFT code, with a search for lower electronic states (33 atoms): 26 s on 16 vCPUs (AMD EPYC).", "RPBE single point of a molecule in our DFT code, with a search for lower electronic states (33 atoms): 15 s on 16 vCPUs (AMD EPYC).", "HSE06-D3(BJ) single point of a molecule in our DFT code, with a search for lower electronic states (33 atoms): 10 s on one H200.", "ωB97M-V single point of a molecule in our DFT code, with a search for lower electronic states (33 atoms): 19 s on one H200.", "rev-vdW-DF2 single point of a molecule in our DFT code, with a search for lower electronic states (16 atoms): 33 s on 8 vCPUs (AMD EPYC).", "RPBE single point of a molecule in our DFT code, with a search for lower electronic states (16 atoms): 19 s on 8 vCPUs (AMD EPYC).", "HSE06-D3(BJ) single point of a molecule in our DFT code, with a search for lower electronic states (16 atoms): 41 s on 8 vCPUs (AMD EPYC).", "ωB97M-V single point of a molecule in our DFT code, with a search for lower electronic states (16 atoms): 103 s on 8 vCPUs (AMD EPYC).", "rev-vdW-DF2 single point in our DFT code, with a search for lower electronic states (112 atoms): 34 s on 16 vCPUs (AMD EPYC).", "RPBE single point in our DFT code, with a search for lower electronic states (112 atoms): 29 s on 16 vCPUs (AMD EPYC).", "HSE06-D3(BJ) single point in our DFT code, with a search for lower electronic states (112 atoms): 18 s on one H200.", "ωB97M-V single point in our DFT code, with a search for lower electronic states (112 atoms): 29 s on one H200.", "rev-vdW-DF2 single points on 6 structures in our DFT code, with a search for lower electronic states (145 atoms): 390 s on 16 vCPUs (AMD EPYC).", "RPBE single points on 6 structures in our DFT code, with a search for lower electronic states (145 atoms): 286 s on 16 vCPUs (Intel Xeon).", "HSE06-D3(BJ) single points on 6 structures in our DFT code, with a search for lower electronic states (145 atoms): 76 s on one H200.", "ωB97M-V single points on 6 structures in our DFT code, with a search for lower electronic states (145 atoms): 148 s on one H200.", "r²SCAN+rVV10 force constants by finite differences in our DFT code, 8 runs (33 to 145 atoms): 118 to 931 s each on 16 vCPUs (AMD EPYC).", "r²SCAN+rVV10 force constants by finite differences in our DFT code (16 atoms): 105 s on 8 vCPUs (AMD EPYC).", "single points of a molecule or a capped cluster in HSE06-D3(BJ), ωB97M-V, r²SCAN+rVV10, in a triple-zeta basis, in our DFT code, 9 runs (6 to 39 atoms): 4 to 72 s each on 8 vCPUs (AMD EPYC, Intel Xeon).", "CCSD(T) of a molecule or a capped cluster in a triple-zeta basis, with MP2 in a quadruple-zeta one, in our DFT code, 2 runs (6 to 16 atoms): 5 to 42 s each on 8 vCPUs (AMD EPYC, Intel Xeon).", "CCSD(T) of a molecule or a capped cluster in a triple-zeta basis, with MP2 in a quadruple-zeta one, in our DFT code, 6 runs (33 to 39 atoms): 232 to 433 s each on 32 vCPUs (AMD EPYC).", "CCSD(T) of a molecule or a capped cluster in a triple-zeta basis, with MP2 in a quadruple-zeta one, in our DFT code (23 atoms): 165 s on 16 vCPUs (AMD EPYC)."]}